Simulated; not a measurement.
{"material": "amorphous SiO₂/largely crystalline HfO₂ with an oxide layer of 75% B and 25% La", "family": "dipole layers between amorphous silica and largely crystalline hafnia", "design": {"dopant": "B", "codopant": "La", "share": 25}, "added_cations_1e14_per_cm2": {"B": 5.44, "La": 1.81}, "method": "Learned potentials made this structure. NEP89 quenched the two films, and PET-MAD relaxed them, and then, with every mass set to 25 u, melted the middle of the stack at 5000 K, held it at 3200 K for 4.5 ps, cooled it to 1400 K in 9 ps and then to 100 K, and relaxed it. r²SCAN at 500 eV (PAW, Γ point, dipole correction) then relaxed it for up to 12 steps, towards 0.12 eV/Å. Atoms tagged 0 stayed where the potentials put them, and those tagged 2 moved as one body. The undoped stacks' and crystalline oxides' values were calculated beforehand in the DFT code, with the same PAW files. A threshold shift is the vacuum step of a blank, which is the same stack with a layer of HfO₂, less this stack's.", "check_against_measurements": "This method missed its check: for six elements, differences between mean shifts were 0.32 V off, where 0.25 was allowed and predicting no change gives 0.44. That supports a large change's direction, and not its size. The other quantities are unchecked.", "limits": "There is no silicon channel, gate metal or fixed charge, and the layer was put at the interface by hand. The potentials have no explicit long-range electrostatics. PET-MAD's energies favour large dipoles more than r²SCAN's do, so it probably exaggerates differences between layers. The slab's free faces can set its gap. The melt's height is fixed by an assumed volume for each oxide, which the added thickness mostly repeats.", "note": "This is one small glass. Its step scatters from glass to glass by 0.6 to 1.2 V, depending on the layer, so only the mean of many is a prediction. A state's shares are as the DFT code divides it among the atoms, and another division would give other shares.", "zero_of_the_shifts": "The blank only adds HfO₂ to HfO₂, which should shift nothing, yet its vacuum step lies 0.26 ± 0.05 V from that of the stack with no layer, for an unknown cause. So the zero of these shifts is unsure by about that much, and those from the blank were mostly more negative than the measured ones.", "threshold_shift_of_all_cells_V": {"mean": -0.348, "standard_error": 0.078, "cells": 126, "mean_from_the_stack_with_no_layer": -0.085}, "r2SCAN": {"vacuum_step_hafnia_less_silica_eV": -1.044, "slab_gap_eV": 4.164, "highest_filled_state_shares": {"O": 0.96, "Si": 0.0, "Hf": 0.04, "B": 0.0, "La": 0.0}, "lowest_empty_state_shares": {"O": 0.44, "Si": 0.0, "Hf": 0.56, "B": 0.0, "La": 0.0}, "threshold_shift_V": -0.6, "largest_force_left_eV_per_angstrom": 0.524, "dopants": {"B": {"effective_coordination_number": 3.12, "oxygen_bond_angstrom": 1.39, "share_of_its_oxygens_on_Si": 0.18, "share_of_its_oxygens_on_Hf": 0.76}, "La": {"effective_coordination_number": 5.54, "oxygen_bond_angstrom": 2.431, "share_of_its_oxygens_on_Si": 0.36, "share_of_its_oxygens_on_Hf": 0.55}}, "Si_O_Si_bridges": 45, "oxygens_on_one_Si": 6, "O_O_bonds": 0}, "structure_from_the_learned_potentials": {"cell_angstrom": [10.5, 10.5, 29.0], "elements": "O O O O O O Si Si Si O O O Si O Si Si Si Si O O O O O Si O O O Si O O Si O O O Si O O O Si O O Si O O O O O Si Si O Si O O O O O Si O O Si O Si O Si Si Si O O Si O O O O Hf Hf O Hf Hf O O Hf O O O Hf O O O O O O O Hf O Hf O O O O O Hf Hf O O O Hf Hf Hf O Hf O Hf O O O Hf O Hf O O O O O Hf O O O O O Hf O O Hf O Hf O O O Hf O O Hf Hf O O B O B O O La O O O La B O B O O O O B B", "tags": "11001100000011010001100001110101101101101100000100001011100001010101011112222112122221212122212121222122211211112112121221211112221211111111221211111111111111111111", "positions_angstrom": [[9.235, 6.692, 13.374], [3.305, 5.51, 10.977], [2.245, 6.961, 6.262], [9.739, 0.756, 5.475], [0.793, 1.345, 11.377], [7.347, 10.163, 10.313], [4.377, 3.445, 7.043], [8.325, 4.834, 6.823], [2.793, 5.748, 7.19], [3.972, 4.904, 6.411], [1.731, 2.239, 9.113], [9.006, 8.667, 5.803], [8.129, 9.645, 11.647], [4.499, 8.969, 13.026], [6.05, 4.673, 9.051], [8.019, 1.512, 13.446], [5.438, 9.182, 6.879], [8.047, 7.608, 6.6], [8.058, 1.578, 7.246], [3.298, 2.209, 11.398], [3.81, 7.994, 10.65], [2.16, 9.079, 8.012], [0.265, 2.458, 7.052], [9.608, 6.411, 8.834], [4.755, 3.789, 8.603], [6.932, 3.831, 10.117], [1.394, 6.02, 12.871], [0.76, 10.246, 11.457], [3.973, 8.956, 6.204], [7.455, 5.32, 12.15], [6.451, 1.424, 7.123], [7.938, 2.654, 12.298], [3.104, 4.082, 13.167], [10.213, 9.863, 7.682], [8.52, 6.549, 11.916], [1.31, 3.904, 11.213], [1.187, 9.284, 5.605], [5.549, 6.062, 9.738], [4.045, 2.823, 12.734], [9.506, 5.06, 7.936], [9.291, 6.284, 10.466], [2.248, 4.958, 12.068], [5.422, 9.258, 8.522], [1.712, 4.614, 7.662], [3.032, 2.526, 6.929], [6.487, 8.022, 6.473], [5.645, 2.652, 6.411], [3.997, 6.549, 9.972], [9.346, 2.083, 6.386], [3.34, 6.514, 8.502], [2.411, 8.58, 6.476], [6.914, 4.845, 7.67], [7.524, 0.015, 12.925], [8.411, 7.38, 8.209], [0.634, 9.54, 10.054], [9.75, 9.811, 11.998], [1.814, 2.438, 10.738], [0.404, 7.352, 8.605], [8.251, 6.157, 5.886], [1.647, 2.975, 7.684], [6.047, 0.08, 6.32], [3.787, 9.289, 11.619], [5.942, 1.275, 8.656], [6.945, 3.828, 11.736], [10.173, 9.781, 6.061], [5.852, 10.411, 9.6], [8.738, 3.546, 5.902], [7.781, 8.059, 11.847], [0.667, 8.96, 8.626], [5.489, 3.456, 12.319], [2.236, 9.754, 11.987], [4.728, 10.378, 10.793], [7.804, 9.108, 17.286], [1.986, 4.614, 21.993], [8.983, 4.608, 21.999], [0.234, 0.472, 21.701], [0.239, 7.197, 23.094], [5.997, 5.675, 18.052], [5.86, 7.424, 18.979], [7.237, 5.723, 21.714], [8.947, 3.993, 17.966], [7.237, 0.474, 21.708], [5.488, 6.054, 23.525], [0.218, 3.194, 21.51], [3.735, 1.944, 23.094], [9.542, 7.484, 18.688], [1.984, 0.804, 23.511], [9.529, 1.377, 13.946], [5.483, 3.242, 23.478], [3.95, 5.734, 18.651], [1.994, 8.497, 23.457], [3.753, 8.446, 21.506], [0.23, 1.946, 23.093], [5.944, 3.364, 16.047], [3.744, 7.2, 23.093], [6.957, 3.815, 18.238], [8.99, 8.495, 23.471], [4.772, 2.096, 19.041], [1.99, 6.058, 23.517], [1.978, 3.244, 23.46], [5.489, 9.859, 21.989], [0.316, 6.1, 19.556], [8.986, 0.799, 23.519], [3.739, 0.474, 21.699], [5.494, 8.496, 23.469], [9.668, 9.34, 17.827], [3.523, 3.768, 19.29], [5.489, 4.608, 22.002], [3.955, 8.994, 18.063], [6.022, 9.304, 18.111], [10.34, 5.548, 17.566], [3.524, 0.416, 18.965], [5.481, 0.799, 23.517], [0.496, 0.408, 17.874], [2.176, 9.901, 19.953], [7.233, 1.946, 23.101], [1.779, 7.325, 19.152], [8.985, 9.858, 21.992], [5.469, 4.347, 19.957], [8.992, 6.052, 23.523], [3.743, 3.195, 21.512], [5.826, 0.41, 16.932], [3.741, 5.721, 21.709], [4.84, 1.705, 15.888], [0.882, 1.144, 15.298], [3.245, 0.965, 16.94], [9.348, 10.148, 19.68], [8.977, 3.242, 23.477], [7.231, 3.192, 21.516], [1.987, 9.863, 21.986], [8.015, 6.012, 17.419], [0.236, 5.72, 21.708], [3.64, 7.595, 19.457], [5.499, 10.241, 19.793], [10.494, 1.402, 19.566], [9.177, 4.817, 19.876], [1.825, 4.68, 19.926], [2.182, 2.008, 19.208], [1.516, 2.032, 16.909], [8.399, 3.449, 16.006], [0.233, 8.445, 21.508], [7.242, 7.199, 23.1], [6.637, 2.527, 19.653], [7.243, 8.444, 21.511], [4.197, 1.812, 13.987], [7.197, 2.996, 15.616], [5.221, 6.207, 16.295], [9.306, 6.674, 17.458], [2.888, 5.703, 15.886], [5.822, 8.708, 14.975], [0.425, 5.891, 14.843], [9.539, 10.165, 15.65], [8.585, 2.139, 19.243], [0.134, 2.915, 18.082], [8.03, 8.512, 14.863], [4.067, 6.449, 15.654], [3.858, 7.397, 14.687], [10.147, 0.709, 14.994], [9.708, 7.522, 16.328], [7.049, 1.896, 14.703], [1.445, 3.871, 15.792], [3.288, 3.59, 17.142], [2.591, 4.419, 16.282], [4.748, 8.374, 14.246]]}, "structure_after_r2SCAN": {"cell_angstrom": [10.5, 10.5, 29.0], "elements": "O O O O O O Si Si Si O O O Si O Si Si Si Si O O O O O Si O O O Si O O Si O O O Si O O O Si O O Si O O O O O Si Si O Si O O O O O Si O O Si O Si O Si Si Si O O Si O O O O Hf Hf O Hf Hf O O Hf O O O Hf O O O O O O O Hf O Hf O O O O O Hf Hf O O O Hf Hf Hf O Hf O Hf O O O Hf O Hf O O O O O Hf O O O O O Hf O O Hf O Hf O O O Hf O O Hf Hf O O B O B O O La O O O La B O B O O O O B B", "tags": "11001100000011010001100001110101101101101100000100001011100001010101011112222112122221212122212121222122211211112112121221211112221211111111221211111111111111111111", "positions_angstrom": [[9.134, 6.698, 13.253], [3.348, 5.414, 10.861], [2.245, 6.961, 6.262], [9.739, 0.756, 5.475], [0.764, 1.317, 11.352], [7.352, 10.197, 10.25], [4.377, 3.445, 7.043], [8.325, 4.834, 6.823], [2.793, 5.748, 7.19], [3.972, 4.904, 6.411], [1.731, 2.239, 9.113], [9.006, 8.667, 5.803], [8.113, 9.679, 11.586], [4.577, 9.208, 13.072], [6.05, 4.673, 9.051], [7.973, 1.568, 13.331], [5.438, 9.182, 6.879], [8.047, 7.608, 6.6], [8.058, 1.578, 7.246], [3.256, 2.173, 11.398], [3.885, 7.944, 10.766], [2.16, 9.079, 8.012], [0.265, 2.458, 7.052], [9.608, 6.411, 8.834], [4.755, 3.789, 8.603], [6.969, 3.823, 10.053], [1.343, 6.09, 12.631], [0.755, 10.222, 11.46], [3.973, 8.956, 6.204], [7.326, 5.374, 12.064], [6.451, 1.424, 7.123], [7.915, 2.696, 12.179], [3.09, 4.142, 13.071], [10.213, 9.863, 7.682], [8.416, 6.571, 11.822], [1.276, 3.886, 11.17], [1.187, 9.284, 5.605], [5.582, 6.086, 9.708], [4.017, 2.866, 12.68], [9.506, 5.06, 7.936], [9.25, 6.28, 10.438], [2.233, 4.98, 11.947], [5.422, 9.258, 8.522], [1.712, 4.614, 7.662], [3.032, 2.526, 6.929], [6.487, 8.022, 6.473], [5.645, 2.652, 6.411], [4.023, 6.55, 9.963], [9.346, 2.083, 6.386], [3.34, 6.514, 8.502], [2.411, 8.58, 6.476], [6.914, 4.845, 7.67], [7.475, 0.054, 12.848], [8.411, 7.38, 8.209], [0.629, 9.524, 10.056], [9.722, 9.794, 11.973], [1.783, 2.416, 10.732], [0.404, 7.352, 8.605], [8.251, 6.157, 5.886], [1.647, 2.975, 7.684], [6.047, 0.08, 6.32], [3.802, 9.315, 11.638], [5.942, 1.275, 8.656], [6.904, 3.85, 11.661], [10.173, 9.781, 6.061], [5.84, 10.421, 9.584], [8.738, 3.546, 5.902], [7.706, 8.099, 11.765], [0.667, 8.96, 8.626], [5.445, 3.471, 12.19], [2.236, 9.727, 11.976], [4.712, 10.382, 10.759], [7.722, 9.07, 16.869], [1.915, 4.695, 21.486], [8.912, 4.689, 21.492], [0.163, 0.553, 21.195], [0.169, 7.278, 22.588], [6.003, 5.607, 17.496], [5.798, 7.428, 18.365], [7.166, 5.804, 21.208], [9.016, 3.944, 17.612], [7.166, 0.555, 21.202], [5.418, 6.135, 23.019], [0.148, 3.275, 21.004], [3.665, 2.025, 22.587], [9.497, 7.515, 18.268], [1.913, 0.885, 23.005], [9.494, 1.47, 13.771], [5.412, 3.323, 22.972], [3.892, 5.718, 18.042], [1.924, 8.578, 22.951], [3.682, 8.527, 20.999], [0.16, 2.027, 22.587], [6.034, 3.765, 15.689], [3.673, 7.28, 22.587], [7.024, 3.762, 17.854], [8.919, 8.576, 22.965], [4.728, 2.167, 18.593], [1.919, 6.138, 23.011], [1.907, 3.325, 22.954], [5.419, 9.94, 21.483], [0.32, 6.217, 19.122], [8.915, 0.88, 23.012], [3.668, 0.555, 21.193], [5.423, 8.577, 22.962], [9.616, 9.352, 17.38], [3.494, 3.821, 18.793], [5.418, 4.689, 21.495], [3.801, 9.037, 17.755], [5.865, 9.36, 17.458], [10.319, 5.579, 17.158], [3.494, 0.454, 18.631], [5.41, 0.88, 23.01], [0.515, 0.335, 17.331], [1.844, 10.281, 19.489], [7.162, 2.026, 22.594], [1.81, 7.444, 18.869], [8.914, 9.939, 21.485], [5.422, 4.432, 19.442], [8.922, 6.133, 23.016], [3.673, 3.276, 21.006], [6.152, 0.859, 16.949], [3.67, 5.802, 21.202], [4.943, 1.984, 15.851], [0.977, 0.892, 14.794], [3.35, 0.893, 16.582], [9.324, 10.164, 19.189], [8.906, 3.323, 22.97], [7.161, 3.273, 21.009], [1.917, 9.944, 21.479], [7.965, 6.07, 16.982], [0.165, 5.801, 21.202], [3.727, 7.488, 19.012], [5.417, 10.232, 19.32], [10.623, 1.317, 19.073], [9.165, 4.901, 19.407], [1.791, 4.755, 19.428], [2.18, 2.122, 18.613], [1.579, 1.89, 16.378], [8.488, 3.731, 15.536], [0.163, 8.526, 21.002], [7.171, 7.28, 22.594], [6.671, 2.41, 19.168], [7.172, 8.524, 21.004], [4.211, 1.924, 13.968], [7.251, 3.296, 15.275], [5.2, 6.293, 15.764], [9.254, 6.692, 17.059], [2.869, 5.658, 15.428], [5.532, 9.011, 15.242], [0.369, 5.843, 14.612], [9.48, 10.098, 15.242], [8.658, 2.153, 18.882], [0.119, 2.793, 17.48], [7.868, 8.435, 14.632], [3.97, 6.533, 15.31], [3.645, 7.67, 14.605], [10.163, 0.614, 14.624], [9.663, 7.537, 15.933], [7.018, 2.053, 14.555], [1.493, 3.783, 15.387], [3.492, 3.523, 16.549], [2.675, 4.341, 15.766], [4.566, 8.661, 14.338]]}, "run_times": ["melt and quench of 2 cells with the learned potential PET-MAD, 64 runs (164 atoms): 2,804 to 8,060 s each on 4 vCPUs (AMD EPYC, Intel Xeon).", "r²SCAN relaxation, 128 runs (164 atoms): 140 to 1,223 s each on 16 vCPUs (AMD EPYC, Intel Xeon).", "HSE06 single point, 4 runs (164 atoms): 433 to 554 s each on 16 vCPUs (AMD EPYC)."]}